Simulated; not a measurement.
{"formula": "I", "space_group": "Cmce", "property": "sound speeds, the Debye temperature, and rough estimates of the thermal conductivity", "method": {"name": "Christoffel's equation for sound, starting from the crystal as relaxed in BLYP", "program": "dft", "in_general": "The elastic constants, from strained cells in the ground state's own method, give the speeds and the Debye temperature. Cahill's model gives the conductivity of a glass, and Slack's formula a rough one for the crystal, with no scattering calculated and the anharmonicity guessed from Poisson's ratio. In our test on 51 measured crystals, with r²SCAN's elastic constants, Slack's was typically off by a factor of 2.6, either way. The ground state's own program gives the stresses. Our own scripts fit the elastic constants to them, and apply the published formulas."}, "caution": "Some of these results are doubtful; see the notes after them.", "structure": {"cell": {"a": 16.907, "b": 4.985, "c": 10.01}, "sites": [["I", "8f", 0, 0.1476, 0.1211]], "relaxed_in": "BLYP", "starting_structure": "a measured one from the Crystallography Open Database"}, "values": {"longitudinal_sound_speed_of_a_polycrystal_in_km/s": null, "shear_sound_speed_of_a_polycrystal_in_km/s": null, "Debye_mean_of_the_sound_speeds_in_km/s": null, "highest_sound_speed_in_any_direction_in_km/s": null, "lowest_sound_speed_in_any_direction_in_km/s": null, "acoustic_impedance_of_a_polycrystal_in_MRayl": null, "Debye_temperature_from_the_elastic_constants_in_K": null, "least_lattice_thermal_conductivity_at_300_K_by_Cahill's_model_in_W/(m_K)": null, "lattice_thermal_conductivity_at_300_K_by_Slack's_formula_in_W/(m_K)": null}, "notes_on_the_results": {"notes": ["Sound, from the elastic constants by the DFT code's BLYP: there are no speeds to give.", "Elastic constants in GPa (atoms relaxed under strains of about 1%, x along a and y in the plane of a and b): C₁₁ = 0.1, C₁₂ = 0.0, C₁₃ = 0.0, C₂₂ = 5.1, C₂₃ = 3.9, C₃₃ = 9.0, C₄₄ = 6.2, C₅₅ = 0.0, C₆₆ = 0.0.", "Hill's mean would give a bulk modulus of 1.2 GPa and a shear modulus of 1.0 GPa. Those may be far off, and don't count as results, since the strain ε₆ costs too little to tell whether the crystal is mechanically stable."], "on_the_method": {"caveats": ["Its layers, chains or molecules are all but unbound in this functional, so its volume probably depends on where the relaxation stopped."]}}, "run_times": {"this_calculation": ["BLYP relaxation in a fixed cell for the elastic constants, 7 runs (4 atoms, 48 k-points): from 7 s (1 step) to 29 s (3 steps) on 4 vCPUs, summing to 2.4 min."]}}